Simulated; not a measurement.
{"formula": "Ni2Nb9S6", "space_group": "P-62m", "property": "Bader charges", "method": {"name": "r²SCAN, with Bader's analysis of the density", "program": "our DFT code", "known_error": "In our tests on over 100 crystals, our DFT code's and VASP's mean charges of an element differed by 0.01 e in the median, and by about 0.3 e at most, in perchlorates, where our DFT code's match a calculation with all the electrons."}, "notes": ["Sites are numbered by element in the order of the structure's list, and are given only where an element's atoms differ by 0.05 e or more.", "A Bader charge is not an oxidation state: in a salt it's usually smaller, and in an alloy it also counts how the atoms share the space.", "Our own script averages the atoms' charges, and gives any maximum of the density on a bond between two like atoms of a non-metal or metalloid to those atoms.", "Electrons between the atoms, as in an electride, count as an atom's unless the density has a maximum there."], "values": {"mean_charges_e": {"Ni": -1.43, "Nb": 1.07, "S": -1.13}, "charges_of_unlike_sites_e": {"Nb1": 0.91, "Nb2": 1.15, "S1": -1.17, "S2": -1.1}, "mean_basin_volumes_Å3": {"Ni": 15.9, "Nb": 14.8, "S": 22.4}}, "structure": {"cell": {"a": 10.236, "c": 3.399}, "sites": [["Ni", "2c", "1/3", "2/3", 0], ["Nb", "3f", 0.4532, 0, 0], ["Nb", "6k", 0.1974, 0.7377, 0.5], ["S", "3f", 0.6991, 0, 0], ["S", "3g", 0.2738, 0, 0.5]], "relaxed_in": "r²SCAN", "starting_structure": "a calculated one from the Open Quantum Materials Database"}, "ground_state": {"method": "r²SCAN", "program": "our DFT code", "energy_above_hull_meV_per_atom": 0, "magnetic_order": "none"}, "notes_on_the_results": {"notes": ["The basins leave out 3% of the cell, where the density is under 0.001 electrons per bohr³."]}, "run_times": {"this_property": ["Our DFT code, r²SCAN single point with Bader charges (17 atoms, 375 k-points): 85 s on 4 vCPUs (AMD EPYC)."]}}